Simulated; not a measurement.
{"formula": "ScCo6P4", "space_group": "P-6m2", "property": "orbital make-up of the electronic states", "method": {"name": "r²SCAN, with Löwdin's projections of the states", "program": "our DFT code", "known_error": "In our tests on 61 crystals, our DFT code and VASP agreed within 0.05 eV on a centre and 1 point on a share nine times in ten, but another choice of orbitals often changes a share by 10 to 60% of itself, and typically moves a centre by 0.1 eV, or by 0.3 for an early metal's d and 0.7 for a metal's p."}, "notes": ["Our DFT code projects the states on free atoms' orbitals, made orthogonal by Löwdin's method, and our own script averages over energy, so counts and shares are approximate.", "A shell's centre is the mean energy of the middle 80% of its filled states, over all its element's atoms, and its marks are the means around their 10% and 90% points. Its count includes its share of the bonds, so a formally empty shell has one too.", "Energies are from the Fermi level, and states are counted down to −12 eV, or −17 for Sc 3d and P 3p. A shell may have gaps between its marks, so its centre is a mean and needn't be a level. Weight in a distant band can pull a mark far out, and the centre too.", "Densities of states are of both spins, and are converged to about 5%, except beside narrow peaks and in dips. Those at the Fermi level are averaged over about 0.1 eV, so beside a steep edge they take in its tail.", "The rest of the states lies in shells that aren't named, such as most elements' outer s, or in no orbital, as between the atoms. Most metals' empty p shells aren't projected on, so their neighbours' counts and shares take in part of that weight.", "The d shell of Sc is wide enough to take in part of the neighbours' states, so its weight in the filled states and at the Fermi level can be too high.", "The remaining notes are on the crystal's structure and ground state.", "r²SCAN puts the magnetic metals Cr, Fe and Co too low in energy beside many of their compounds, so one that has been made can seem unstable, most of all where that element is among its competing phases.", "r²SCAN can give a metal moments that are too large, or that the real one lacks, and can choose the wrong order."], "caution": "The crystal's structure or ground state is in some doubt; see the notes after the results.", "values": {"filled_shells": {"Sc 3d": {"electrons_per_atom": 2.0, "centre_eV": -3.37, "lower_mark_eV": -8.9, "upper_mark_eV": -0.8}, "Co 3d": {"electrons_per_atom": 7.9, "centre_eV": -2.43, "lower_mark_eV": -5.0, "upper_mark_eV": -0.9}, "P 3p": {"electrons_per_atom": 3.7, "centre_eV": -5.63, "lower_mark_eV": -7.9, "upper_mark_eV": -2.6}}, "states_at_the_fermi_level_per_eV_per_atom": 0.067, "mean_states_per_eV_per_atom_in_ranges_from_the_fermi_level": {"−1.5 to 0 eV": 0.85, "−0.3 to 0 eV": 0.2, "0 to 0.3 eV": 0.39, "0 to 1.5 eV": 0.59}, "shares_at_the_fermi_level_percent": {"Co 3d": 80, "P 3p": 11, "Sc 3d": 5, "the rest": 4}, "states_at_the_fermi_level_per_eV_per_atom_of_its_element": {"Sc 3d": 0.036, "Co 3d": 0.099, "P 3p": 0.021}}, "structure": {"cell": {"a": 6.461, "c": 3.435}, "sites": [["Sc", "1a", 0, 0, 0], ["Co", "3j", 0.534, 0.466, 0], ["Co", "3k", 0.2003, 0.7997, 0.5], ["P", "1c", "1/3", "2/3", 0], ["P", "3k", 0.8135, 0.1865, 0.5]], "relaxed_in": "r²SCAN", "starting_structure": "a calculated one, made by putting other elements into a structure from the Materials Project or the Crystallography Open Database and relaxing it with the learned potential PET-OMat"}, "ground_state": {"method": "r²SCAN", "program": "our DFT code", "energy_above_hull_meV_per_atom": 22, "magnetic_order": "antiferromagnetic"}, "notes_on_the_results": {"notes": ["Within 1.5 eV of the Fermi level the density of states, per eV and atom and averaged over about 0.1 eV, is highest (2.18) at the lower end of that range. Within 1.5 eV of the Fermi level it is lowest (0.058) at −0.05 eV.", "The remaining notes are on the crystal's structure and ground state.", "The ground state's bands, in r²SCAN, touch or overlap only slightly, and that functional can close a real gap."]}, "run_times": {"this_property": ["Our DFT code, r²SCAN single point with density of states (22 atoms, 180 k-points, 1,440-point k-mesh for the density of states, spin-polarised): 85 s on 16 vCPUs (AMD EPYC)."]}}